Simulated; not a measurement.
{"title": "On HfF₄(100), AlCl₃ hands one Cl to one Hf atom, and leaves with one of the surface's halogen atoms", "sort": "barrier of a ligand exchange", "process": "A model of a step in thermal atomic layer etching. Materials and reagents are varied systematically, so this pair needn't be a known or workable etch.", "equation": "F* + AlCl₃ → Cl* + AlFCl₂", "notation": "A star marks what is bound to the surface. Each gas is the one written molecule, though some would condense or form dimers, as those of Al and Ga do strongly.", "surface": "HfF₄(100). The reacting atom is one of the top Hf atoms, chosen for its low coordination. It starts with 6 F as neighbours, of which 1 F is terminal. Only paths that hand the ligand to that atom were searched.", "series": [{"series": "On fluorides and fluorinated surfaces, AlCl₃ hands one Cl to a metal atom, and leaves with one of the surface's halogen atoms", "what_changes": "the surface", "here": "HfF₄(100)"}, {"series": "On surfaces of HfF₄, AlCl₃ hands one Cl to a metal atom, and leaves with one of the surface's halogen atoms", "what_changes": "the face or the site", "here": "HfF₄(100)"}, {"series": "On HfF₄(100), a reagent hands one Cl to one Hf atom, and leaves with one of the surface's halogen atoms", "what_changes": "the reagent", "here": "AlCl₃"}, {"series": "On HfF₄(100), MCl₃ hands one Cl to one Hf atom, and leaves with one of the surface's halogen atoms", "what_changes": "the central atom M", "here": "Al"}, {"series": "On HfF₄(100), a compound of Al hands one Cl to one Hf atom, and leaves with one of the surface's halogen atoms", "what_changes": "the ligands that stay", "here": "AlCl₃"}, {"series": "On HfF₄(100), AlL₃ hands one L to one Hf atom, and leaves with one of the surface's halogen atoms", "what_changes": "the ligand L", "here": "Cl"}], "method": {"slab": "The slab was cut from the crystal, at r²SCAN+rVV10's lattice, as a stoichiometric and nonpolar one whose ending the learned potential PET-MAD chose. Both its sides were relaxed in r²SCAN+rVV10 before its lowest atoms were held. For this record DFT relaxed all but the 54 held atoms of the slab's 160 (Hf₃₂F₁₂₈), in a periodic cell of 12.51 by 12.51 Å at 104° (1.52 nm²) that is 30 Å high.", "dft": "Plane-wave PAW DFT, with a cutoff of 570 eV (around which the plane waves fade out), the Γ point alone, Gaussian smearing of 0.02 eV and a dipole correction. Each gas is one molecule in a box, at the same cutoff. Structures were converged on r²SCAN+rVV10's own forces, to 0.03 eV/Å unless a doubt says otherwise, by our optimiser, in which a learned potential only chooses the next point. Each energy is then a single point with a search for lower electronic states, magnetic ones included. The values in HSE06-D3(BJ), rev-vdW-DF2, RPBE and ωB97M-V are such single points on r²SCAN+rVV10's structures, and not those methods' own minima or saddles. RPBE has no dispersion term, so can put a state that dispersion binds, as it does a large adsorbed molecule, far too high.", "search": "Paths were searched with the potential PET-MAD (PET-MAD-S 1.6, learned from r²SCAN without spin), with D3(BJ) added. From 45 choices of reacting atoms it relaxed 221 poses with the bonds half made, tried to climb from 43 of them to saddles, and drove the bonds from 20 other starts, and found 40 paths, repeats included. The choices were of these sorts: Al goes to a terminal F of the same Hf atom; Al goes to a terminal F that isn't bonded to that Hf atom; Al goes to a bridging F of the same Hf atom; Al goes to a bridging F that isn't bonded to that Hf atom. 7 of the lowest paths were then tried in DFT. The record gives one that runs downhill from the gas if there is one, and otherwise the lowest, preferring those without side reactions. Each saddle has a negative curvature in DFT, and was followed down on both sides. A lower path, or another reaction altogether, may exist. Any barrier between the gas and the path's start wasn't searched for in DFT. Where a path's products lie above its saddle, it was ranked mostly by their energy in the potential. The potential also searched for deeper bound states, from about 30 starts in which the ligand had already passed.", "zero_point_terms": "They are harmonic, from the vibrations of 11 atoms at and around the reacting bonds, with all the others held.", "warnings": "The optimiser's points go through the program's interface for dynamics, which can warn of a trajectory's energy whenever the search jumps to an unrelated structure. A real change of electronic state at a given structure shows against its single point, and is then listed as a doubt."}, "known_errors": ["This sort missed our check against the temperatures at which chlorosilanes begin to exchange Cl for F on fluoride powders, which tests only an order. Over 14 cases, the path's highest point over the free reagent in r²SCAN+rVV10 put 16 of 22 like pairs (73%) in the measured order, where the mark was 75% and chance gives 50%. No other reagent or sort of surface was tested. Si(CH₃)₄, which doesn't react, lay above SiCl₄ on 5 of the 5 fluorides that have both values, where the mark was 5 of 6. No single step's measured barrier was found.", "A search with twice the effort and another seed led DFT to a highest saddle or a product over 0.1 eV lower in 8 of 28 repeated cases (by up to 1.19 eV), and to another sort of outcome in 3. On bare oxides alone, it found a lower one in 4 of 7. A finer k-mesh changed 14 cases' energies by 0.003 eV on average (0.4% of their mean size), and by at most 0.01.", "Molecules and crystals passed our check of the changes between like cases, against measured or tabulated enthalpies, which include the vibrations that these energies lack. r²SCAN+rVV10's mean errors, with their shares of the enthalpies' mean size, were 0.17 eV (5%) for 19 sublimations of halides, 0.10 eV (9%) for 13 gaseous dimers and adducts, 0.31 eV (33%) for 9 gas reactions that each exchange two to four F for Cl (half of it from InF₃ alone) and 0.33 eV (35%) for 4 reactions that form gaseous acetylacetonates. In the first two groups its values mostly lie above the enthalpies. On r²SCAN+rVV10's structures the four shares were 4, 8, 50 and 52% in HSE06-D3(BJ); 11, 10, 39 and 46% in rev-vdW-DF2; 43, 42, 41 and 53% in RPBE; 4, 5, 35 and 24% in ωB97M-V.", "Energies are electronic ones, extrapolated to no smearing, with no zero-point, thermal or entropy terms and no spin–orbit coupling. They hold for this slab and coverage, and the slab's size wasn't varied for this case."], "reacting_bonds": {"site_and_mechanism": "Al goes to a terminal F of the same Hf atom", "bonds_to_form": ["Cl163–Hf30", "Al161–F148"], "bonds_to_break": ["Al161–Cl163"], "bonds_free_to_break_or_stay": ["F148–Hf30"]}, "outcome": "One saddle was found on the path. This path's largest rise is from the path's end to the products apart. Off this path, a larger rise is the leaving molecule's desorption (with any later settling of the surface), after the exchange, from the most strongly bound state that a separate search found.", "values": [{"quantity": "barrier", "definition": "The energy of the saddle less that of the adsorbed complex. The path itself starts 0.26 eV above the latter, and no barrier between those two was calculated.", "eV": {"r²SCAN+rVV10": 0.33, "HSE06-D3(BJ)": 0.33, "rev-vdW-DF2": 0.34, "RPBE": 0.34, "ωB97M-V": 0.34}, "agreement": "The slab's 4 methods with dispersion span 0.01 eV, or 3% of r²SCAN+rVV10's value.", "zero_point_term_to_add_eV": {"r²SCAN+rVV10": 0.0}}, {"quantity": "saddle's energy from the gas", "definition": "The energy of the saddle less that of the reactants apart. It's negative where the saddle lies below the gas's level.", "eV": {"r²SCAN+rVV10": -1.47, "HSE06-D3(BJ)": -1.38, "rev-vdW-DF2": -1.08, "RPBE": -0.05, "ωB97M-V": -1.45}, "agreement": "The slab's 4 methods with dispersion agree on the sign, and span 0.39 eV, or 27% of r²SCAN+rVV10's value. RPBE, without dispersion, has the same sign as r²SCAN+rVV10.", "zero_point_term_to_add_eV": {"r²SCAN+rVV10": 0.04}}, {"quantity": "reverse barrier", "definition": "The energy of the saddle less that of the path's end.", "eV": {"r²SCAN+rVV10": 0.56, "HSE06-D3(BJ)": 0.52, "rev-vdW-DF2": 0.45, "RPBE": 0.2, "ωB97M-V": 0.55}, "agreement": "The slab's 4 methods with dispersion span 0.11 eV, or 20% of r²SCAN+rVV10's value.", "zero_point_term_to_add_eV": {"r²SCAN+rVV10": -0.02}}, {"quantity": "largest rise", "definition": "Each method's own largest rise from one state to a later one, between the reactants and the products, among the path's states that it calculated. In r²SCAN+rVV10 it's from the path's end to the products apart.", "eV": {"r²SCAN+rVV10": 2.04, "HSE06-D3(BJ)": 1.9, "rev-vdW-DF2": 1.54, "RPBE": 0.53, "ωB97M-V": 1.99}, "agreement": "The slab's 4 methods with dispersion span 0.50 eV, or 25% of r²SCAN+rVV10's value.", "zero_point_term_to_add_eV": {"r²SCAN+rVV10": -0.06}}, {"quantity": "adsorption energy", "definition": "The energy of the adsorbed complex less that of the reactants apart. It's negative where the gas binds. That state is a chemically bound adduct, with Al161–F141 formed. Only places near the reacting sites were searched.", "eV": {"r²SCAN+rVV10": -1.8, "HSE06-D3(BJ)": -1.71, "rev-vdW-DF2": -1.42, "RPBE": -0.39, "ωB97M-V": -1.79}, "agreement": "The slab's 4 methods with dispersion agree on the sign, and span 0.38 eV, or 21% of r²SCAN+rVV10's value. RPBE, without dispersion, has the same sign as r²SCAN+rVV10.", "zero_point_term_to_add_eV": {"r²SCAN+rVV10": 0.04}}, {"quantity": "reaction energy", "definition": "The energy of the products apart less that of the reactants apart. It's negative where the step releases energy. The surface after was relaxed from this path's end, and may not be in its lowest form.", "eV": {"r²SCAN+rVV10": 0.0, "HSE06-D3(BJ)": -0.01, "rev-vdW-DF2": 0.01, "RPBE": 0.14, "ωB97M-V": 0.0}, "agreement": "The slab's 4 methods with dispersion lie on both sides of zero, and span 0.02 eV.", "zero_point_term_to_add_eV": {"r²SCAN+rVV10": 0.0}}, {"quantity": "reaction energy before anything leaves", "definition": "The energy of the path's end less that of the reactants apart.", "eV": {"r²SCAN+rVV10": -2.04, "HSE06-D3(BJ)": -1.9, "rev-vdW-DF2": -1.53, "RPBE": -0.25, "ωB97M-V": -2.0}, "agreement": "The slab's 4 methods with dispersion agree on the sign, and span 0.51 eV, or 25% of r²SCAN+rVV10's value. RPBE, without dispersion, has the same sign as r²SCAN+rVV10.", "zero_point_term_to_add_eV": {"r²SCAN+rVV10": 0.06}}, {"quantity": "desorption energy of what leaves", "definition": "The energy of the products apart less that of the path's end. It includes the surface's relaxation afterwards, and no barrier to it was searched for.", "eV": {"r²SCAN+rVV10": 2.04, "HSE06-D3(BJ)": 1.9, "rev-vdW-DF2": 1.54, "RPBE": 0.39, "ωB97M-V": 1.99}, "agreement": "The slab's 4 methods with dispersion agree on the sign, and span 0.50 eV, or 25% of r²SCAN+rVV10's value. RPBE, without dispersion, has the same sign as r²SCAN+rVV10.", "zero_point_term_to_add_eV": {"r²SCAN+rVV10": -0.06}}, {"quantity": "energy of the deepest bound state that a separate search found", "definition": "From the reactants apart. The potential proposed it, and DFT relaxed it. The way into it wasn't calculated. In it the exchange is done, and the molecule that is to leave is still adsorbed. It has the bonds Hf23–F148 2.29, Hf30–Cl163 2.31, Hf30–Cl164 2.79, F141–Al161 1.76, F148–Al161 1.69, Al161–Cl162 2.05 and Al161–Cl164 2.16 Å.", "eV": {"r²SCAN+rVV10": -2.22, "HSE06-D3(BJ)": -2.01, "rev-vdW-DF2": -1.69, "RPBE": -0.24, "ωB97M-V": -2.18}, "agreement": "The slab's 4 methods with dispersion agree on the sign, and span 0.53 eV, or 24% of r²SCAN+rVV10's value. RPBE, without dispersion, has the same sign as r²SCAN+rVV10."}, {"quantity": "rise from that state", "definition": "The energy of the leaving gas and the surface after the step, less that state's. It is the leaving molecule's desorption (with any later settling of the surface), after the exchange, from the most strongly bound state that a separate search found. It matters only if the molecule reaches that state. The other values count from the path's own states.", "eV": {"r²SCAN+rVV10": 2.22, "HSE06-D3(BJ)": 2.0, "rev-vdW-DF2": 1.7, "RPBE": 0.38, "ωB97M-V": 2.18}, "agreement": "The slab's 4 methods with dispersion span 0.52 eV, or 23% of r²SCAN+rVV10's value."}], "rate_constants": {"about": "log₁₀ of rates in s⁻¹ over one saddle at one site, by harmonic transition-state theory. Each takes its method's energies, and r²SCAN+rVV10's quantum vibrations of the atoms that the zero-point terms cover, with those under 50 cm⁻¹ raised to that. The spread is that of the methods with dispersion. It isn't the whole error, since tunnelling, other paths, anharmonic motion and the other atoms' entropy are left out. None is given where a barrier is too low for the theory, or from a molecule that the method binds by under 3kT. They haven't been checked against measurements, and aren't rates of growth or etching.", "tables": [{"of": "From the adsorbed complex over the saddle. The molecule can desorb instead, so this doesn't rank gases by how readily they react. The products lie above this saddle, so the whole step can be far slower.", "rates": [{"celsius": 150, "log10_per_second": {"r²SCAN+rVV10": 8.1, "HSE06-D3(BJ)": 8.0, "rev-vdW-DF2": 7.9, "RPBE": 8.0, "ωB97M-V": 8.0}, "spread_in_decades": 0.2}, {"celsius": 250, "log10_per_second": {"r²SCAN+rVV10": 8.8, "HSE06-D3(BJ)": 8.8, "rev-vdW-DF2": 8.7, "RPBE": 8.7, "ωB97M-V": 8.7}, "spread_in_decades": 0.1}, {"celsius": 350, "log10_per_second": {"r²SCAN+rVV10": 9.3, "HSE06-D3(BJ)": 9.3, "rev-vdW-DF2": 9.2, "RPBE": 9.2, "ωB97M-V": 9.2}, "spread_in_decades": 0.1}]}, {"of": "Backwards from the path's end over the saddle. The molecule can desorb instead, so this doesn't rank gases by how readily they react.", "rates": [{"celsius": 150, "log10_per_second": {"r²SCAN+rVV10": 5.9, "HSE06-D3(BJ)": 6.4, "rev-vdW-DF2": 7.3, "RPBE": 10.3, "ωB97M-V": 6.1}, "spread_in_decades": 1.4}, {"celsius": 250, "log10_per_second": {"r²SCAN+rVV10": 7.2, "HSE06-D3(BJ)": 7.5, "rev-vdW-DF2": 8.3, "RPBE": 10.7, "ωB97M-V": 7.3}, "spread_in_decades": 1.1}, {"celsius": 350, "log10_per_second": {"r²SCAN+rVV10": 8.0, "HSE06-D3(BJ)": 8.3, "rev-vdW-DF2": 9.0, "RPBE": 11.0, "ωB97M-V": 8.2}, "spread_in_decades": 1.0}]}]}, "states": {"about": "All of these are r²SCAN+rVV10's, unless a key names another method. An atom's number is its place in the cell, and a bonded neighbour is any atom within about 1.3 times the sum of the covalent radii, which at a saddle can be a mere contact. Energies count from the surface before the step, with any arriving gas far away. An imaginary wavenumber is from DFT's curvature along a direction that the optimiser's model gave, so its size is a lower limit. A slab's gap and edges are those of the whole thin slab at its k-points, surface states and underside included, so they aren't the material's own. Where a molecule has no bound empty level, its LUMO is a state of its box. The dipole is the whole cell's, and is positive where its positive end is on top.", "in_order": [{"state": "the surface before the step", "is": "a minimum", "lengths_Å": {"F148–Hf30": 1.87}, "bonded_neighbours_Å": {"Hf30": "F148 1.87, F128 2.01, F134 2.02, F117 2.02, F139 2.04, F109 2.11", "F148": "Hf30 1.87"}, "bader_charges_e": {"Hf30": 2.91, "F148": -0.66}, "gap_eV": {"r²SCAN+rVV10": 6.04, "HSE06-D3(BJ)": 7.61}, "band_edges_from_the_vacuum_eV": {"r²SCAN+rVV10": {"highest_filled": -10.82, "lowest_empty": -4.78}, "HSE06-D3(BJ)": {"highest_filled": -11.98, "lowest_empty": -4.38}}, "dipole_e_Å": 0.0}, {"state": "the arriving gas", "is": "a molecule of AlCl₃", "lengths_Å": {"Al161–Cl163": 2.07}, "bonded_neighbours_Å": {"Al161": "Cl163 2.07, Cl164 2.07, Cl162 2.07", "Cl163": "Al161 2.07"}, "bader_charges_e": {"Al161": 2.44, "Cl163": -0.81}, "homo_lumo_gap_eV": {"r²SCAN+rVV10": 6.51, "HSE06-D3(BJ)": 7.14}}, {"state": "the adsorbed complex", "is": "a minimum off the path, the lowest that was found with the gas whole, which may lie at another site", "energy_eV": -1.8, "lengths_Å": {"Al161–Cl163": 2.24, "Al161–F141": 1.8, "Cl163–Hf30": 2.69}, "bonded_neighbours_Å": {"Hf30": "F148 1.87, F117 2.06, F134 2.07, F139 2.08, F128 2.08, F109 2.10, Cl163 2.69", "F141": "Al161 1.80, Hf21 2.05", "Al161": "F141 1.80, Cl164 2.07, Cl162 2.07, Cl163 2.24", "Cl163": "Al161 2.24, Hf30 2.69"}, "bader_charges_e": {"Hf30": 2.89, "F141": -0.83, "Al161": 2.5, "Cl163": -0.76, "sum over the atoms from the gas": 0.13}, "gap_eV": {"r²SCAN+rVV10": 3.77, "HSE06-D3(BJ)": 4.85}, "dipole_e_Å": -0.1, "other_bonds_since_the_reactants": "F141–Al161 formed"}, {"state": "the path's start", "is": "a minimum", "energy_eV": -1.54, "lengths_Å": {"Cl163–Hf30": 2.59, "Al161–F148": 3.05, "Al161–Cl163": 2.28, "F148–Hf30": 1.9}, "other_bonds_since_the_reactants": "F145–Al161 formed"}, {"state": "the saddle", "is": "a saddle", "energy_eV": -1.47, "lengths_Å": {"Cl163–Hf30": 2.52, "Al161–F148": 2.34, "Al161–Cl163": 2.33, "F148–Hf30": 1.97}, "angles_deg": {"Al161–Cl163–Hf30": 94, "F148–Hf30–Cl163": 74, "Cl163–Al161–F148": 71, "Hf30–F148–Al161": 111}, "imaginary_wavenumber_per_cm": 74, "bonded_neighbours_Å": {"Hf30": "F148 1.97, F134 2.02, F128 2.07, F117 2.07, F109 2.09, F139 2.09, Cl163 2.52", "F148": "Hf30 1.97, Al161 2.34", "Al161": "F145 1.81, F148 2.34, Cl162 2.08, Cl164 2.10, Cl163 2.33", "Cl163": "Al161 2.33, Hf30 2.52"}, "bader_charges_e": {"Hf30": 2.88, "F148": -0.76, "Al161": 2.51, "Cl163": -0.71}, "gap_eV": {"r²SCAN+rVV10": 3.11, "HSE06-D3(BJ)": 4.2}, "dipole_e_Å": -0.29, "other_bonds_since_the_reactants": "F145–Al161 formed"}, {"state": "the path's end", "is": "a minimum", "energy_eV": -2.04, "lengths_Å": {"Cl163–Hf30": 2.34, "Al161–F148": 1.77, "Al161–Cl163": 4.04, "F148–Hf30": 2.09}, "bonded_neighbours_Å": {"Hf30": "F109 2.02, F134 2.06, F128 2.07, F148 2.09, F117 2.11, F139 2.16, Cl163 2.34", "F148": "Al161 1.77, Hf30 2.09", "Al161": "F148 1.77, F145 1.77, Cl164 2.07, Cl162 2.07", "Cl163": "Hf30 2.34"}, "bader_charges_e": {"Hf30": 2.85, "F148": -0.84, "Al161": 2.54, "Cl163": -0.59}, "gap_eV": {"r²SCAN+rVV10": 3.77, "HSE06-D3(BJ)": 4.85}, "dipole_e_Å": -0.09, "other_bonds_since_the_reactants": "F145–Al161 formed"}, {"state": "the surface after the step", "is": "a minimum", "lengths_Å": {"Cl163–Hf30": 2.3}, "bonded_neighbours_Å": {"Hf30": "F128 2.00, F134 2.02, F117 2.02, F139 2.04, F109 2.10, Cl163 2.30", "Cl163": "Hf30 2.30"}, "bader_charges_e": {"Hf30": 2.82, "Cl163": -0.57}, "gap_eV": {"r²SCAN+rVV10": 4.67, "HSE06-D3(BJ)": 5.77}, "band_edges_from_the_vacuum_eV": {"r²SCAN+rVV10": {"highest_filled": -9.4, "lowest_empty": -4.73}, "HSE06-D3(BJ)": {"highest_filled": -10.09, "lowest_empty": -4.32}}, "dipole_e_Å": 0.04}, {"state": "the leaving gas", "is": "a molecule of AlCl₂F", "lengths_Å": {"Al161–F148": 1.63}, "bonded_neighbours_Å": {"F148": "Al161 1.63", "Al161": "F148 1.63, Cl162 2.06, Cl164 2.06"}, "bader_charges_e": {"F148": -0.87, "Al161": 2.5}, "homo_lumo_gap_eV": {"r²SCAN+rVV10": 6.72, "HSE06-D3(BJ)": 7.36}}]}, "structures": {"about": "Positions in Å of the reacting groups and the atoms that hold them, with the vacuum along +z. The minima and saddles are r²SCAN+rVV10's. The slab is periodic in its plane, so two bonded atoms may be printed a cell apart.", "the path's start": "Hf30 4.12 6.52 17.83; F109 5.46 5.98 16.28; F117 4.09 4.44 17.86; F128 5.85 7.56 18.28; F134 3.72 8.37 17.07; F139 2.99 6.08 16.13; F145 2.23 3.80 19.35; F148 2.35 6.65 18.50; Al161 2.56 4.73 20.85; Cl162 0.93 5.94 21.22; Cl163 4.45 5.90 20.32; Cl164 3.20 3.31 22.23", "the saddle": "Hf30 4.14 6.50 17.81; F109 5.46 5.96 16.29; F117 4.15 4.43 17.95; F128 5.86 7.56 18.23; F134 3.62 8.35 17.20; F139 3.02 6.12 16.09; F145 2.03 3.89 19.15; F148 2.29 6.32 18.44; Al161 2.21 5.12 20.46; Cl162 0.48 6.24 20.75; Cl163 4.27 6.21 20.31; Cl164 2.72 3.82 22.03", "the path's end": "Hf30 4.34 6.52 17.85; F109 5.37 6.00 16.19; F117 3.96 4.45 17.91; F128 5.73 8.06 17.84; F134 3.38 8.28 17.37; F139 2.83 6.05 16.38; F145 1.70 3.94 18.90; F148 2.70 6.40 19.12; Al161 1.75 5.25 20.09; Cl162 -0.13 6.10 20.26; Cl163 5.72 5.86 19.62; Cl164 2.86 4.59 21.71", "the deeper bound state": "Hf23 10.41 4.12 17.06; Hf30 4.24 6.51 17.84; F109 5.49 5.92 16.27; F117 3.90 4.50 18.04; F128 5.84 7.80 18.07; F134 3.63 8.30 17.04; F139 2.86 6.05 16.38; F141 8.21 7.48 19.27; F148 8.82 5.05 18.42; Al161 8.12 5.80 19.78; Cl162 9.01 5.50 21.61; Cl163 2.88 6.92 19.66; Cl164 6.01 5.35 19.65"}, "run_times": ["search for a molecule's low forms with the learned potential OrbMol-v2, 2 runs (4 atoms): 10 to 14 s each on 8 vCPUs (AMD EPYC).", "search for the step's paths with the learned potential PET-MAD and D3(BJ) (164 atoms): 8,554 s on 16 vCPUs (AMD EPYC).", "r²SCAN+rVV10 relaxation, with the learned potential PET-MAD choosing the steps, 12 runs (160 to 164 atoms): 63 to 320 s each on 16 vCPUs (AMD EPYC, Intel Xeon, Intel Xeon 6975P-C).", "r²SCAN+rVV10 single point, with a search for lower electronic states, 15 runs (160 to 164 atoms): 126 to 450 s each on 16 vCPUs (AMD EPYC, AMD EPYC 9755, Intel Xeon, Intel Xeon 6975P-C).", "r²SCAN+rVV10 relaxation of a molecule in the DFT code, with the learned potential PET-MAD choosing the steps, 3 runs (4 atoms): 19 to 30 s each on 8 vCPUs (AMD EPYC, Intel Xeon).", "r²SCAN+rVV10 single point of a molecule in the DFT code, with a search for lower electronic states, 5 runs (4 atoms): 20 to 39 s each on 8 vCPUs (AMD EPYC, AMD EPYC 9755, Intel Xeon).", "r²SCAN+rVV10 search for saddles and their ends in the DFT code, with the learned potential PET-MAD choosing the steps (164 atoms): 9,266 s on 16 vCPUs (Intel Xeon).", "rev-vdW-DF2 single point of a molecule in the DFT code, with a search for lower electronic states, 4 runs (4 atoms): 20 to 26 s each on 8 vCPUs (AMD EPYC, AMD EPYC 9755, Intel Xeon).", "RPBE single point of a molecule in the DFT code, with a search for lower electronic states, 4 runs (4 atoms): 10 to 16 s each on 8 vCPUs (AMD EPYC, AMD EPYC 9755).", "HSE06-D3(BJ) single point of a molecule in the DFT code, with a search for lower electronic states, 4 runs (4 atoms): 23 to 32 s each on 8 vCPUs (AMD EPYC, AMD EPYC 9755, Intel Xeon).", "ωB97M-V single point of a molecule in the DFT code, with a search for lower electronic states, 4 runs (4 atoms): 54 to 72 s each on 8 vCPUs (AMD EPYC, AMD EPYC 9755, Intel Xeon).", "rev-vdW-DF2 single point, with a search for lower electronic states, 4 runs (160 to 164 atoms): 73 to 95 s each on 16 vCPUs (AMD EPYC).", "RPBE single point, with a search for lower electronic states, 4 runs (160 to 164 atoms): 57 to 85 s each on 16 vCPUs (AMD EPYC).", "HSE06-D3(BJ) single point, with a search for lower electronic states, 2 runs (160 to 164 atoms): 26 to 28 s each on one H100.", "ωB97M-V single point, with a search for lower electronic states, 3 runs (160 atoms): 65 to 73 s each on one H200.", "rev-vdW-DF2 single points on 4 structures in the DFT code, with a search for lower electronic states (164 atoms): 592 s on 16 vCPUs (AMD EPYC 9755).", "RPBE single points on 4 structures in the DFT code, with a search for lower electronic states (164 atoms): 458 s on 16 vCPUs (AMD EPYC).", "HSE06-D3(BJ) single points on 4 structures in the DFT code, with a search for lower electronic states (164 atoms): 104 s on one H100.", "ωB97M-V single points on 4 structures in the DFT code, with a search for lower electronic states (164 atoms): 297 s on one H100.", "r²SCAN+rVV10 force constants by finite differences in the DFT code, 5 runs (160 to 164 atoms): 487 to 1,439 s each on 16 vCPUs (AMD EPYC, Intel Xeon 6975P-C).", "r²SCAN+rVV10 force constants by finite differences in the DFT code, 2 runs (4 atoms): 134 to 142 s each on 8 vCPUs (AMD EPYC 9755, Intel Xeon).", "search for bound states with the learned potential PET-MAD and D3(BJ) (164 atoms): 526 s on 16 vCPUs (AMD EPYC).", "ωB97M-V single point, with a search for lower electronic states (164 atoms): 88 s on one H100.", "HSE06-D3(BJ) single point, with a search for lower electronic states, 2 runs (160 atoms): 26 to 29 s each on one H200.", "search for low forms with the learned potential PET-MAD and D3(BJ) (160 atoms): 2,476 s on 16 vCPUs (AMD EPYC).", "r²SCAN+rVV10 relaxation of a molecule in the DFT code, with the learned potential OrbMol-v2 choosing the steps, 2 runs (4 atoms): 14 to 15 s each on 16 vCPUs (AMD EPYC)."]}